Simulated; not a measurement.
{"formula": "Dy3Si2O6Cl5", "space_group": "C2/m", "property": "electric field gradients and quadrupole couplings", "method": {"name": "r²SCAN", "program": "our DFT code", "known_error": "In our tests on 74 crystals, 83 quadrupole couplings of various elements lay typically 10% from the measured ones, and within 25% four times in five, though small ones can be far off."}, "notes": ["The gradients are for atoms at rest. Vzz is the tensor's principal value of largest size. A coupling is the size of eQVzz/h, for the isotope's tabulated quadrupole moment Q (Stone, IAEA, INDC(NDS)-0833, 2021). A site's number counts its element's sites in the structure's order.", "Any hyperfine field from the 4f moments of Dy is left out.", "The remaining notes are on the crystal's structure and ground state.", "Dy is calculated as trivalent, with its 4f electrons held in the core, so their moment and levels are left out. Its PAW file is pslibrary's, regenerated with an added f projector that was set by agreement with VASP.", "The gap in r²SCAN is usually too narrow, but the 4f levels that are left out, above all Pr's and Tb's, can really lie inside a wide gap, and make the real one narrower still."], "caution": "Some of these results are doubtful; see the notes after them.", "structure": {"cell": {"a": 10.559, "b": 10.37, "c": 11.607, "beta": 103.25}, "sites": [["Dy", "4e", 0.25, 0.25, 0], ["Dy", "8j", 0.167, 0.2487, 0.6696], ["Si", "8j", 0.0364, 0.1455, 0.1446], ["O", "4g", 0, 0.1409, 0], ["O", "4i", 0.0483, 0, 0.1955], ["O", "8j", 0.0876, 0.2197, 0.8281], ["O", "8j", 0.1747, 0.2185, 0.1718], ["Cl", "4i", 0.2209, 0, 0.6651], ["Cl", "4i", 0.3126, 0, 0.0028], ["Cl", "4i", 0.3767, 0, 0.3578], ["Cl", "8j", 0.1054, 0.2207, 0.4201]], "relaxed_in": "r²SCAN", "starting_structure": "a calculated one from the Materials Project"}, "values": {"sites": {"Dy1": {"Vzz_1e21_V_per_m2": null}, "Dy2": {"Vzz_1e21_V_per_m2": null}, "Si": {"Vzz_1e21_V_per_m2": 3.8, "asymmetry": 0.62}, "O1": {"Vzz_1e21_V_per_m2": 7.96, "asymmetry": 0.27, "isotope": "17O", "quadrupole_coupling_size_MHz": 4.93, "highest_NQR_line_MHz": 1.46}, "O2": {"Vzz_1e21_V_per_m2": 9.0, "asymmetry": 0.29, "isotope": "17O", "quadrupole_coupling_size_MHz": 5.57, "highest_NQR_line_MHz": 1.65}, "O3": {"Vzz_1e21_V_per_m2": 4.17, "asymmetry": 0.35, "isotope": "17O", "quadrupole_coupling_size_MHz": 2.58, "highest_NQR_line_MHz": 0.757}, "O4": {"Vzz_1e21_V_per_m2": 4.2, "asymmetry": 0.36, "isotope": "17O", "quadrupole_coupling_size_MHz": 2.6, "highest_NQR_line_MHz": 0.761}, "Cl1": {"Vzz_1e21_V_per_m2": 7.64, "asymmetry": 0.31, "Vzz_axis": "along b", "isotope": "35Cl", "quadrupole_coupling_size_MHz": 15.1, "highest_NQR_line_MHz": 7.67}, "Cl2": {"Vzz_1e21_V_per_m2": 7.76, "asymmetry": 0.5, "Vzz_axis": "along b", "isotope": "35Cl", "quadrupole_coupling_size_MHz": 15.3, "highest_NQR_line_MHz": 7.98}, "Cl3": {"Vzz_1e21_V_per_m2": 7.88, "asymmetry": 0.11, "Vzz_axis": "along b (towards a neighbouring Dy)", "isotope": "35Cl", "quadrupole_coupling_size_MHz": 15.6, "highest_NQR_line_MHz": 7.8}, "Cl4": {"Vzz_1e21_V_per_m2": -5.73, "asymmetry": 0.36, "Vzz_axis": "at 90° to its shortest bond (to Dy)", "isotope": "35Cl", "quadrupole_coupling_size_MHz": 11.3, "highest_NQR_line_MHz": 5.78}}}, "ground_state": {"method": "r²SCAN", "program": "our DFT code", "energy_above_hull_meV_per_atom": 0, "magnetic_order_without_4f_moments": "none"}, "notes_on_the_results": {"notes": ["In 10²¹ V/m², Vzz comes out as −28.1 (asymmetry 0.13) at Dy1 and −12.7 (asymmetry 0.19) at Dy2. That isn't given as a value, since the 4f electrons are frozen as a round shell, which leaves out their own gradient.", "By Löwdin's projections, Cl1's p orbital along the axis of Vzz holds 1.73 electrons, and the two across it 1.88 each on average; Cl2's p orbital along the axis of Vzz holds 1.74 electrons, and the two across it 1.88 each on average; Cl3's p orbital along the axis of Vzz holds 1.74 electrons, and the two across it 1.88 each on average. These counts move charge from anions to cations, so they compare only between sites with like neighbours, and to about 0.03 electron. In our tests an imbalance of under 0.2 electron followed the gradient poorly."]}, "run_times": {"this_property": ["Our DFT code, r²SCAN single point with electric field gradients (32 atoms, 72 k-points): 16 s on 16 vCPUs (AMD EPYC).", "Our DFT code, r²SCAN single point (32 atoms, 72 k-points): 23 s on 16 vCPUs (AMD EPYC).", "Together these used 10 vCPU-minutes."]}}